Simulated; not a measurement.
{"formula": "LaYCo3", "space_group": "Cmcm", "property": "relaxed structure and formation energy", "method": {"name": "r²SCAN", "program": "dft", "known_error": "On magnetic metals in our tests, it missed measured formation enthalpies by 0.08 eV per atom and volumes by 2% on average. Its competing phases and elements may have used any of our builds. Put on one zero, their energies agreed within 0.13 meV per atom in nine of ten, but about one magnetic run in fifty ended in another state."}, "notes": ["A learned potential took the relaxation's first steps, and DFT finished it. No distortion of lower symmetry was looked for, except any that an order of spins or orbitals brings, so the crystal may be unstable against one.", "The hull is built from a list of measured and predicted phases of these elements, in the same method. Most of those were relaxed by a learned potential and then loosely by DFT, which in a few left the potential's cell as it was.", "In our tests the cohesive energies of 22 transition metals missed by 0.4 eV per atom on average, and a compound carries its elements' errors in proportion.", "The states at the Fermi level are averaged over about 0.1 eV.", "A label such as Co1 counts that element's sites, in the structure's order.", "The formation energy is relative to double hcp La, hcp Y (ferromagnetic in r²SCAN, unlike the real metal; the moments lower that metal by about 40 meV per Y atom) and ferromagnetic fcc Co (lower in r²SCAN than its usual form).", "Our list of phases has no other structure of this formula, so none was compared.", "r²SCAN puts the magnetic metals Cr, Fe and Co too low in energy beside many of their compounds, so one that has been made can seem unstable, most of all where that element is among its competing phases. In our tests, the formation energies of CoSb, Co₂P, Zr₂Co, HfCo₂, FeGe, FeSi and Cr₃Si lay about 0.1 to 0.2 eV per atom above measured ones, but those of Pt's alloys with Cr or Fe (CrPt₃, FePt, FePt₃ and Fe₃Pt) lay about as far below.", "r²SCAN can give a metal moments that are too large, or that the real one lacks, and can choose the wrong order."], "caution": "Some of these results are doubtful; see the notes after them.", "structure": {"cell": {"a": 4.278, "b": 23.612, "c": 3.975}, "sites": [["La", "4c", 0, 0.0726, 0.25], ["Y", "4c", 0, 0.7933, 0.25], ["Co", "4c", 0, 0.3772, 0.25], ["Co", "4c", 0, 0.4754, 0.25], ["Co", "4c", 0, 0.669, 0.25]], "relaxed_in": "r²SCAN", "before_relaxation": {"source": "a calculated one from the Alexandria database", "space_group": "Cmcm", "cell": {"a": 4.229, "b": 23.409, "c": 3.956}, "sites": [["La", "4c", 0, 0.0719, 0.25], ["Y", "4c", 0, 0.7936, 0.25], ["Co", "4c", 0, 0.3769, 0.25], ["Co", "4c", 0, 0.4755, 0.25], ["Co", "4c", 0, 0.6695, 0.25]]}}, "values": {"formation_energy_eV_per_atom": -0.029, "energy_above_hull_meV_per_atom": 88, "cohesive_energy_eV_per_atom": 4.48, "band_gap_eV": 0.0, "states_at_fermi_level_per_eV_per_atom": 0.38, "unenhanced_sommerfeld_coefficient_mJ_per_K2_per_mol_of_atoms": 0.89, "density_g_per_cm3": 6.69, "volume_Å3_per_atom": 20.07, "magnetic_order": "antiferromagnetic", "kind_of_order_is_decided_in_this_method": true, "net_moment_μB_per_formula_unit": 0.0, "dimensions_of_bonding": 3, "is_polar": false, "nearest_neighbours_Å": {"Co–Co": 2.27, "Y–Co": 2.92, "La–Co": 3.12}, "neighbours": {"La": "12 Co at 3.12 to 3.15 Å, 2 Y at 3.74 Å and 4 La (2 at 3.96 and 2 at 3.97 Å)", "Y": "7 Co (2 at 2.92, 1 at 2.93 and 4 at 3.05 Å), 4 Y at 3.56 Å and 2 La at 3.74 Å", "Co1": "3 Co (2 at 2.27 and 1 at 2.32 Å), 2 Y at 2.92 Å and 4 La at 3.15 Å", "Co2": "3 Co (2 at 2.30 and 1 at 2.32 Å) and 6 La (4 at 3.13 and 2 at 3.14 Å)", "Co3": "2 Co at 2.27 Å (123° apart), 5 Y (1 at 2.93 and 4 at 3.05 Å) and 2 La at 3.12 Å"}, "lowest_mixture_of_other_formulas": [{"formula": "Y3Co8", "space_group": "Im-3m", "share_of_atoms": 0.733, "formation_energy_eV_per_atom": -0.14, "structure_is_by_analogy": true}, {"formula": "La4Co", "space_group": "I4_1/amd", "share_of_atoms": 0.222, "formation_energy_eV_per_atom": -0.05, "structure_is_from": "Alexandria"}, {"formula": "LaCo", "space_group": "P6_3/mmc", "share_of_atoms": 0.044, "formation_energy_eV_per_atom": -0.07, "structure_is_from": "our own calculations"}], "energy_above_that_mixture_meV_per_atom": 88}, "notes_on_the_results": {"notes": ["In its magnetic order, a distortion shifts atoms by up to 0.03 Å, which is averaged out in the structure that is given."]}, "run_times": {"relaxation_and_ground_state": ["The learned potential PET-OMat, first guess at the structure, which DFT may not use (10 atoms): 8 s on 4 vCPUs (AMD EPYC).", "r²SCAN single point, 11 runs (10 atoms): from 14 s (224 k-points, light settings) to 62 s (224 k-points, spin-polarised, light settings) on 4 vCPUs (AMD EPYC), summing to 7.1 min.", "r²SCAN single point, 30 runs (spin-polarised): from 10 s (10 atoms, 270 k-points, light settings) to 50 s (20 atoms, 120 k-points, light settings) on 16 vCPUs, summing to 13 min.", "r²SCAN relaxation, 3 runs (spin-polarised, 6 steps): from 30 s (10 atoms, 196 k-points) to 55 s (20 atoms, 100 k-points) on 16 vCPUs (AMD EPYC), summing to 2.2 min.", "r²SCAN single point with band energies (20 atoms, 240 k-points, bands at 181 k-points, spin-polarised): 85 s on 16 vCPUs (AMD EPYC).", "Together these used 5.0 vCPU-hours."]}}